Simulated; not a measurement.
{"material": "amorphous SiO₂/largely crystalline HfO₂ with an oxide layer of 75% Ge and 25% Gd", "family": "dipole layers between amorphous silica and largely crystalline hafnia", "design": {"dopant": "Gd", "codopant": "Ge", "share": 75}, "added_cations_1e14_per_cm2": {"Gd": 1.81, "Ge": 5.44}, "method": "Learned potentials made this structure. NEP89 quenched the two films, and PET-MAD relaxed them, and then, with every mass set to 25 u, melted the middle of the stack at 5000 K, held it at 3200 K for 4.5 ps, cooled it to 1400 K in 9 ps and then to 100 K, and relaxed it. r²SCAN in VASP at 420 eV (PAW, Γ point, dipole correction) then relaxed it for up to 12 steps, towards 0.12 eV/Å. Atoms tagged 0 stayed where the potentials put them, and those tagged 2 moved as one body. A threshold shift is the vacuum step of a blank, which is the same stack with a layer of HfO₂, less this stack's. The learned potential is poor for open 4f shells, so it melted Y in place of Gd, and only the DFT relaxation tells the two apart. There Gd is trivalent, with its 4f electrons held in the core, so their levels are left out of the gap. Our DFT code has no PAW file of Eu, Gd or Yb with 4f in the core, so VASP calculated these cells. The undoped ones are our DFT code's.", "check_against_measurements": "This method missed its check: for six elements, differences between mean shifts were 0.32 V off, where 0.25 was allowed and predicting no change gives 0.44. That supports a large change's direction, and not its size. The other quantities are unchecked. Measured with Gd alone, in other stacks: about −0.35 V from a cap of unknown dose, though +0.11 V without the gate's silicon overlayer (Caraveo-Frescas et al., Applied Physics Letters, 2012). No measured shift was compared for Ge.", "limits": "There is no silicon channel, gate metal or fixed charge, and the layer was put at the interface by hand. The potentials have no explicit long-range electrostatics. PET-MAD's energies favour large dipoles more than r²SCAN's do, so it probably exaggerates differences between layers. The slab's free faces can set its gap. The melt's height is fixed by an assumed volume for each oxide, which the added thickness mostly repeats.", "note": "This is one small glass. Its step scatters from glass to glass by 0.6 to 1.2 V, depending on the layer, so only the mean of many is a prediction. A state's shares are of its weight inside VASP's PAW spheres, and another division would give other shares.", "zero_of_the_shifts": "The blank only adds HfO₂ to HfO₂, which should shift nothing, yet its vacuum step lies 0.26 ± 0.05 V from that of the stack with no layer, for an unknown cause. So the zero of these shifts is unsure by about that much, and those from the blank were mostly more negative than the measured ones. This layer's mean shift is negative from the blank and positive from the stack with no layer, so the calculation doesn't show which way it moves a threshold.", "threshold_shift_of_all_cells_V": {"mean": -0.176, "standard_error": 0.08, "cells": 125, "mean_from_the_stack_with_no_layer": 0.092}, "r2SCAN": {"vacuum_step_hafnia_less_silica_eV": -1.393, "slab_gap_eV": 3.595, "highest_filled_state_shares": {"Si": 0.0, "O": 0.93, "Hf": 0.05, "Ge": 0.01, "Gd": 0.01}, "lowest_empty_state_shares": {"Si": 0.0, "O": 0.39, "Hf": 0.3, "Ge": 0.3, "Gd": 0.02}, "threshold_shift_V": 0.0, "largest_force_left_eV_per_angstrom": 0.228, "dopants": {"Gd": {"effective_coordination_number": 4.96, "oxygen_bond_angstrom": 2.313, "share_of_its_oxygens_on_Si": 0.0, "share_of_its_oxygens_on_Hf": 0.92}, "Ge": {"effective_coordination_number": 4.15, "oxygen_bond_angstrom": 1.783, "share_of_its_oxygens_on_Si": 0.17, "share_of_its_oxygens_on_Hf": 0.74}}, "Si_O_Si_bridges": 45, "oxygens_on_one_Si": 6, "O_O_bonds": 0}, "structure_from_the_learned_potentials": {"cell_angstrom": [10.5, 10.5, 29.0], "elements": "Si O O O O O O O O O Si Si O Si O O O O O Si O O Si Si Si O O Si O O O O O Si Si Si Si O O O Si O Si O O Si O Si O O O O O O O Si Si O O Si O Si Si O O Si O O O O O Si Hf Hf O Hf Hf O O O Hf O Hf O O O O O O O O O O O Hf Hf O O O O O O O O O O O Hf O O O Hf O Hf Hf O Hf O O Hf O Hf Hf O O Hf O O Hf O O Hf Hf O Hf O O O Hf O Hf O O Hf O O Ge O O O Ge Ge Gd O O Ge O O Ge O O O O O Gd O Ge", "tags": "01001000000011111010000110011010001111010101011010101011001001100001111011121212221222222221112211222112122112121211121212221112211121211112122111111111111111111111111", "positions_angstrom": [[1.001, 0.464, 6.15], [0.882, 9.374, 9.966], [0.733, 9.462, 5.523], [10.414, 1.648, 5.809], [4.601, 0.294, 12.236], [9.079, 9.995, 8.487], [3.467, 5.588, 7.362], [7.79, 6.24, 5.162], [2.524, 7.428, 5.537], [0.857, 7.606, 7.475], [3.625, 1.691, 6.614], [9.263, 5.832, 5.745], [10.344, 3.6, 10.702], [4.484, 9.336, 11.497], [3.706, 2.908, 12.106], [5.44, 4.84, 11.197], [7.451, 6.627, 11.465], [1.061, 4.887, 7.712], [9.33, 1.457, 12.262], [0.24, 6.236, 8.105], [2.949, 3.075, 7.1], [9.174, 3.035, 7.842], [0.988, 7.881, 5.872], [6.568, 5.718, 10.426], [2.102, 5.275, 13.406], [4.939, 6.402, 5.214], [7.831, 2.153, 5.784], [9.538, 2.191, 10.83], [0.339, 6.046, 9.732], [4.55, 7.909, 7.294], [4.685, 1.708, 10.061], [6.599, 3.22, 7.842], [0.977, 0.293, 7.756], [2.572, 4.368, 7.975], [4.714, 4.138, 12.473], [0.064, 10.419, 9.016], [1.012, 4.704, 10.458], [7.512, 9.079, 10.338], [10.41, 6.859, 5.152], [2.964, 8.774, 11.64], [3.802, 6.824, 6.329], [8.09, 2.394, 10.098], [9.294, 2.764, 6.218], [7.606, 4.825, 9.55], [5.089, 1.95, 5.946], [7.205, 8.218, 11.677], [2.378, 4.203, 9.609], [7.906, 3.385, 8.819], [0.242, 1.829, 15.651], [3.947, 0.714, 7.847], [8.561, 0.157, 15.13], [9.305, 6.053, 7.369], [10.416, 1.218, 9.915], [6.349, 5.993, 7.324], [1.484, 5.034, 11.946], [3.81, 1.472, 11.418], [7.565, 9.588, 8.818], [6.233, 4.165, 5.387], [0.721, 9.651, 12.58], [6.339, 5.727, 5.717], [6.504, 0.295, 8.592], [4.963, 0.463, 9.062], [1.712, 9.783, 11.315], [2.498, 0.951, 5.702], [7.126, 8.416, 7.799], [6.422, 2.822, 6.255], [9.533, 4.225, 5.492], [6.524, 2.854, 16.057], [5.755, 6.855, 9.558], [3.717, 5.164, 13.26], [4.645, 9.591, 9.88], [5.906, 7.376, 8.029], [2.614, 6.906, 20.035], [4.873, 1.937, 16.831], [1.509, 7.599, 16.294], [8.82, 7.087, 23.419], [7.239, 9.848, 16.43], [1.816, 8.341, 21.835], [3.844, 9.923, 20.24], [1.82, 0.366, 22.029], [3.569, 9.753, 22.318], [5.319, 8.341, 21.837], [8.733, 5.125, 19.462], [0.072, 5.937, 23.842], [3.569, 3.13, 23.79], [8.819, 5.614, 22.033], [0.069, 8.377, 23.791], [5.318, 3.09, 21.833], [7.065, 3.129, 23.789], [7.069, 8.379, 23.794], [3.57, 0.69, 23.843], [3.13, 2.079, 19.453], [2.104, 8.334, 18.762], [1.486, 10.438, 17.422], [3.57, 4.502, 22.318], [0.069, 9.752, 22.321], [10.078, 6.989, 19.707], [10.489, 4.375, 20.232], [0.07, 3.129, 23.788], [7.068, 0.69, 23.848], [1.82, 3.092, 21.833], [5.828, 1.489, 18.932], [7.529, 7.03, 19.747], [3.57, 5.939, 23.846], [9.464, 5.508, 17.557], [8.818, 8.341, 21.837], [5.321, 0.366, 22.029], [1.693, 3.582, 19.328], [7.044, 8.078, 15.64], [5.318, 5.616, 22.03], [2.783, 9.366, 14.933], [7.069, 9.752, 22.323], [1.758, 5.724, 18.741], [1.821, 7.086, 23.417], [5.1, 3.371, 19.654], [6.431, 6.113, 17.577], [9.424, 10.254, 13.308], [8.818, 0.365, 22.034], [5.857, 5.556, 14.877], [5.32, 1.837, 23.417], [7.18, 10.006, 20.185], [8.819, 1.837, 23.418], [5.319, 7.087, 23.419], [7.068, 5.94, 23.843], [3.457, 4.548, 20.235], [10.231, 10.461, 16.531], [8.613, 3.274, 18.621], [0.07, 0.69, 23.844], [1.82, 1.839, 23.416], [6.094, 8.939, 18.238], [10.403, 9.903, 20.18], [2.096, 0.344, 19.307], [7.068, 4.503, 22.318], [9.584, 8.603, 17.654], [0.07, 4.502, 22.318], [0.613, 1.789, 19.415], [6.858, 4.4, 20.16], [8.674, 0.492, 17.732], [8.929, 8.625, 19.645], [1.822, 5.617, 22.027], [0.356, 6.92, 17.791], [3.565, 8.38, 23.788], [8.818, 3.091, 21.835], [3.118, 8.944, 16.861], [1.536, 4.212, 14.538], [1.612, 6.8, 13.72], [5.919, 6.813, 16.026], [10.474, 9.184, 14.889], [3.239, 2.172, 15.727], [8.194, 8.874, 12.76], [1.472, 8.278, 14.588], [6.034, 7.21, 18.872], [9.227, 3.441, 16.563], [4.396, 7.526, 16.479], [3.955, 0.034, 17.922], [6.731, 4.024, 14.756], [5.885, 3.439, 13.349], [1.18, 3.598, 17.302], [1.694, 2.92, 15.752], [4.673, 3.678, 17.827], [5.676, 0.261, 16.001], [8.431, 4.239, 14.783], [4.481, 7.005, 19.552], [2.342, 0.801, 11.147], [8.964, 1.503, 19.793], [5.633, 8.385, 12.085], [5.37, 10.295, 19.312]]}, "structure_after_r2SCAN": {"cell_angstrom": [10.5, 10.5, 29.0], "elements": "Si O O O O O O O O O Si Si O Si O O O O O Si O O Si Si Si O O Si O O O O O Si Si Si Si O O O Si O Si O O Si O Si O O O O O O O Si Si O O Si O Si Si O O Si O O O O O Si Hf Hf O Hf Hf O O O Hf O Hf O O O O O O O O O O O Hf Hf O O O O O O O O O O O Hf O O O Hf O Hf Hf O Hf O O Hf O Hf Hf O O Hf O O Hf O O Hf Hf O Hf O O O Hf O Hf O O Hf O O Ge O O O Ge Ge Gd O O Ge O O Ge O O O O O Gd O Ge", "tags": "01001000000011111010000110011010001111010101011010101011001001100001111011121212221222222221112211222112122112121211121212221112211121211112122111111111111111111111111", "positions_angstrom": [[1.001, 0.464, 6.15], [0.882, 9.52, 10.065], [0.733, 9.462, 5.523], [10.414, 1.648, 5.809], [4.728, 0.371, 12.228], [9.079, 9.995, 8.487], [3.467, 5.588, 7.362], [7.79, 6.24, 5.162], [2.524, 7.428, 5.537], [0.857, 7.606, 7.475], [3.625, 1.691, 6.614], [9.263, 5.832, 5.745], [10.449, 3.682, 10.815], [4.58, 9.405, 11.516], [3.903, 2.991, 12.218], [5.519, 4.869, 11.162], [7.52, 6.675, 11.459], [1.061, 4.887, 7.712], [9.494, 1.478, 12.217], [0.24, 6.236, 8.105], [2.949, 3.075, 7.1], [9.174, 3.035, 7.842], [0.988, 7.881, 5.872], [6.64, 5.764, 10.413], [2.196, 5.735, 13.354], [4.939, 6.402, 5.214], [7.831, 2.153, 5.784], [9.632, 2.279, 10.815], [0.33, 6.102, 9.723], [4.55, 7.909, 7.294], [4.688, 1.762, 10.052], [6.599, 3.22, 7.842], [0.977, 0.293, 7.756], [2.572, 4.368, 7.975], [4.789, 4.334, 12.507], [0.054, 10.48, 9.022], [1.06, 4.828, 10.504], [7.553, 9.12, 10.353], [10.41, 6.859, 5.152], [3.046, 8.875, 11.657], [3.802, 6.824, 6.329], [8.151, 2.463, 10.14], [9.294, 2.764, 6.218], [7.647, 4.855, 9.519], [5.089, 1.95, 5.946], [7.295, 8.267, 11.704], [2.395, 4.276, 9.629], [7.906, 3.385, 8.819], [0.39, 2.543, 15.706], [3.947, 0.714, 7.847], [8.743, 0.712, 15.028], [9.305, 6.053, 7.369], [10.456, 1.357, 9.804], [6.349, 5.993, 7.324], [1.514, 5.374, 11.936], [3.909, 1.573, 11.477], [7.565, 9.588, 8.818], [6.233, 4.165, 5.387], [0.862, 9.672, 12.696], [6.339, 5.727, 5.717], [6.504, 0.295, 8.592], [4.968, 0.501, 9.064], [1.796, 9.888, 11.364], [2.498, 0.951, 5.702], [7.126, 8.416, 7.799], [6.422, 2.822, 6.255], [9.533, 4.225, 5.492], [6.826, 3.643, 16.146], [5.794, 6.892, 9.567], [3.778, 5.435, 13.143], [4.684, 9.632, 9.896], [5.906, 7.376, 8.029], [2.868, 7.748, 19.973], [5.106, 2.712, 16.864], [1.778, 8.274, 16.2], [9.092, 7.935, 23.355], [7.394, 10.598, 16.395], [2.088, 9.19, 21.77], [4.07, 10.753, 20.187], [2.091, 1.215, 21.965], [3.841, 10.602, 22.254], [5.59, 9.19, 21.772], [9.015, 5.952, 19.41], [0.344, 6.786, 23.778], [3.84, 3.979, 23.725], [9.091, 6.463, 21.969], [0.341, 9.225, 23.727], [5.589, 3.939, 21.769], [7.337, 3.978, 23.724], [7.34, 9.228, 23.73], [3.842, 1.539, 23.779], [3.367, 2.883, 19.319], [2.344, 9.116, 18.66], [1.685, 11.216, 17.336], [3.841, 5.35, 22.254], [0.341, 10.6, 22.257], [10.356, 7.8, 19.67], [10.752, 5.2, 20.186], [0.341, 3.977, 23.723], [7.34, 1.538, 23.783], [2.091, 3.94, 21.769], [6.041, 2.302, 18.894], [7.809, 7.848, 19.659], [3.842, 6.788, 23.781], [9.736, 6.332, 17.514], [9.09, 9.19, 21.772], [5.593, 1.214, 21.965], [1.952, 4.386, 19.301], [7.211, 8.826, 15.584], [5.59, 6.464, 21.966], [2.921, 10.029, 14.774], [7.34, 10.601, 22.259], [2.02, 6.524, 18.734], [2.092, 7.935, 23.352], [5.383, 4.228, 19.596], [6.627, 6.897, 17.523], [9.466, 10.375, 13.343], [9.09, 1.214, 21.97], [5.872, 6.267, 14.868], [5.591, 2.686, 23.352], [7.414, 10.833, 20.135], [9.091, 2.686, 23.354], [5.59, 7.936, 23.355], [7.339, 6.789, 23.779], [3.745, 5.355, 20.19], [10.401, 11.164, 16.461], [8.859, 4.121, 18.57], [0.341, 1.538, 23.779], [2.092, 2.687, 23.352], [6.362, 9.741, 18.187], [10.686, 10.703, 20.126], [2.325, 1.152, 19.207], [7.339, 5.351, 22.254], [9.879, 9.378, 17.64], [0.342, 5.351, 22.253], [0.866, 2.59, 19.389], [7.125, 5.248, 20.109], [8.844, 1.228, 17.629], [9.215, 9.417, 19.603], [2.094, 6.465, 21.962], [0.644, 7.713, 17.745], [3.837, 9.229, 23.724], [9.09, 3.94, 21.77], [3.27, 9.749, 16.72], [1.607, 4.787, 14.56], [1.85, 7.285, 13.696], [6.071, 7.57, 15.968], [10.648, 9.74, 14.953], [3.436, 2.872, 15.804], [8.294, 8.937, 12.782], [1.654, 8.865, 14.415], [6.284, 8.012, 18.82], [9.4, 4.279, 16.458], [4.608, 8.377, 16.462], [4.191, 0.793, 17.849], [6.841, 4.775, 14.785], [5.964, 3.922, 13.536], [1.428, 4.364, 17.319], [1.868, 3.573, 15.812], [4.932, 4.492, 17.779], [5.909, 1.107, 15.933], [8.518, 5.129, 14.695], [4.736, 7.855, 19.53], [2.408, 0.915, 11.271], [9.184, 2.318, 19.714], [5.72, 8.452, 12.118], [5.601, 11.088, 19.255]]}, "run_times": ["melt and quench of 2 cells with the learned potential PET-MAD, 64 runs (167 atoms): 2,115 to 6,260 s each on 4 vCPUs (AMD EPYC, Intel Xeon).", "r²SCAN relaxation in VASP, 127 runs (167 atoms): 898 to 16,058 s each on 16 vCPUs (AMD EPYC, Intel Xeon).", "HSE06 single point in VASP, 4 runs (167 atoms): 1,691 to 2,529 s each on 16 vCPUs (AMD EPYC).", "r²SCAN relaxation in VASP, with no result as it passed its time limit: 24,004 s on 16 vCPUs (AMD EPYC)."]}